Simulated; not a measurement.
{"formula": "Mg2ZrS4", "space_group": "Cmcm", "property": "electric field gradients and quadrupole couplings", "method": {"name": "r²SCAN", "program": "dft", "known_error": "In our tests on 74 crystals, 83 quadrupole couplings of various elements lay typically 10% from the measured ones, and within 25% four times in five, though small ones can be far off."}, "notes": ["The gradients are for atoms at rest. Vzz is the tensor's principal value of largest size. A coupling is the size of eQVzz/h, for the isotope's tabulated quadrupole moment Q (Stone, IAEA, INDC(NDS)-0833, 2021). A site's number counts its element's sites in the structure's order."], "caution": "Some of these results are doubtful; see the notes after them.", "structure": {"cell": {"a": 3.554, "b": 12.147, "c": 12.218}, "sites": [["Mg", "8f", 0, 0.3749, 0.0656], ["Zr", "4c", 0, 0.1226, 0.25], ["S", "4a", 0, 0, 0], ["S", "4c", 0, 0.4695, 0.25], ["S", "8f", 0, 0.2796, 0.6214]], "relaxed_in": "r²SCAN", "starting_structure": "a calculated one from the Alexandria database"}, "values": {"sites": {"Mg": {"Vzz_1e21_V_per_m2": -0.4, "asymmetry": 0.63, "Vzz_axis": "towards a neighbouring S", "isotope": "25Mg", "quadrupole_coupling_size_MHz": 1.92, "highest_NQR_line_MHz": 0.542}, "Zr": {"Vzz_1e21_V_per_m2": -9.06, "asymmetry": 0.96, "isotope": "91Zr", "quadrupole_coupling_size_MHz": 38.6, "highest_NQR_line_MHz": 10.3}, "S1": {"Vzz_1e21_V_per_m2": 2.82, "asymmetry": 0.79, "isotope": "33S", "quadrupole_coupling_size_MHz": 4.74, "highest_NQR_line_MHz": 2.6}, "S2": {"Vzz_1e21_V_per_m2": -4.0, "asymmetry": 0.17, "isotope": "33S", "quadrupole_coupling_size_MHz": 6.71, "highest_NQR_line_MHz": 3.37}, "S3": {"Vzz_1e21_V_per_m2": -5.6, "asymmetry": 0.0, "isotope": "33S", "quadrupole_coupling_size_MHz": 9.4, "highest_NQR_line_MHz": 4.7}}}, "ground_state": {"method": "r²SCAN", "program": "dft", "energy_above_hull_meV_per_atom": 67, "magnetic_order": "none"}, "notes_on_the_results": {"notes": ["Where the asymmetry is near 1, Vzz's sign and axis say little.", "The remaining notes are on the crystal's structure and ground state.", "At its size, the gap in r²SCAN is typically 20 to 40% too narrow, by our tests, and can be under half the real one."]}, "run_times": {"this_property": ["r²SCAN single point with electric field gradients (14 atoms, 225 k-points): 15 s on 4 vCPUs (AMD EPYC)."]}}